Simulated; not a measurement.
{"series": "The ions of HfCp₄₋ₙBrₙ, in the gas", "what_changes": "the number of Cp ligands that Br replaces, n", "about": "These values are gathered from the members' own records, and the series may have further members that aren't given here. A pair of members is compared in the methods that have both. The methods disagree on it if two put it in opposite orders, each by more than any stated margin, and it's otherwise too close to tell if one is within that margin. Signs are counted likewise. A percentage is null where the mean size is within the margin. Agreement between methods doesn't show that they're right.", "quantities": [{"quantity": "the vertical ionisation energy, in eV", "methods_and_checks": ["Single points in PySCF, in a triple-zeta basis with diffuse functions (quadruple zeta for CCSD(T)), on ωB97X-D3(BJ) structures, with a shared spin–orbit shift and, unless the value is vertical, zero-point energy. A member may never have been made. The check that follows covers only the members that are marked as within it. On 24 measured vertical ionisation energies of transition metals' compounds (d⁰ and d¹⁰ halides and oxides, metallocenes and two carbonyls), ωB97M-V is off by a mean of 0.22 eV (2.3%), which passes the limit of 5% that was set beforehand, as do its trends."], "members": [{"member": "HfCp2Br2", "ωB97M-V": 8.63, "PBE0-D3(BJ)": 8.22, "r²SCAN-D4": 8.02, "B2GP-PLYP-D3(BJ)": 8.39}, {"member": "HfCpBr3", "ωB97M-V": 9.6, "PBE0-D3(BJ)": 9.23, "r²SCAN-D4": 9.03, "B2GP-PLYP-D3(BJ)": 9.49}, {"member": "HfBr4", "ωB97M-V": 10.88, "PBE0-D3(BJ)": 10.39, "r²SCAN-D4": 10.14, "B2GP-PLYP-D3(BJ)": 10.69, "CCSD(T)": 10.89}], "agreement": {"margin": 0.05, "all methods": {"on_each_member's_sign": {"agree": 3, "disagree": 0}, "on_each_pair's_order": {"agree": 3, "disagree": 0}}, "PBE0-D3(BJ) against ωB97M-V": {"on_each_member's_sign": {"agree": 3, "disagree": 0}, "on_each_pair's_order": {"agree": 3, "disagree": 0}, "mean_difference": -0.423, "mean_absolute_difference_as_percent_of_the_mean_size": 4.4, "mean_absolute_difference_in_changes_between_members_as_percent_of_their_mean_size": 5.3}, "r²SCAN-D4 against ωB97M-V": {"on_each_member's_sign": {"agree": 3, "disagree": 0}, "on_each_pair's_order": {"agree": 3, "disagree": 0}, "mean_difference": -0.64, "mean_absolute_difference_as_percent_of_the_mean_size": 6.6, "mean_absolute_difference_in_changes_between_members_as_percent_of_their_mean_size": 7.6}, "B2GP-PLYP-D3(BJ) against ωB97M-V": {"on_each_member's_sign": {"agree": 3, "disagree": 0}, "on_each_pair's_order": {"agree": 3, "disagree": 0}, "mean_difference": -0.18, "mean_absolute_difference_as_percent_of_the_mean_size": 1.9, "mean_absolute_difference_in_changes_between_members_as_percent_of_their_mean_size": 5.8}}}, {"quantity": "the adiabatic ionisation energy, in eV", "methods_and_checks": ["Single points in PySCF, in a triple-zeta basis with diffuse functions (quadruple zeta for CCSD(T)), on ωB97X-D3(BJ) structures, with a shared spin–orbit shift and, unless the value is vertical, zero-point energy. A member may never have been made. Each ion has the lowest form that any start reached. Other isomers weren't searched for, and may lie lower. The check that follows covers only the members that are marked as within it. On 23 measured adiabatic ionisation energies of transition metals' compounds (small oxides, carbonyls, Cp compounds and three monofluorides), ωB97M-V is off by a mean of 0.22 eV (2.9%), which passes the limit of 5% that was set beforehand, as do its trends."], "members": [{"member": "HfCp2Br2", "ωB97M-V": 8.39, "PBE0-D3(BJ)": 8.07, "r²SCAN-D4": 7.89, "B2GP-PLYP-D3(BJ)": 8.23}, {"member": "HfCpBr3", "ωB97M-V": 9.23, "PBE0-D3(BJ)": 9.02, "r²SCAN-D4": 8.88, "B2GP-PLYP-D3(BJ)": 9.18}, {"member": "HfBr4", "ωB97M-V": 10.46, "PBE0-D3(BJ)": 10.29, "r²SCAN-D4": 10.29, "B2GP-PLYP-D3(BJ)": 10.44, "CCSD(T)": 10.54}], "agreement": {"margin": 0.05, "all methods": {"on_each_member's_sign": {"agree": 3, "disagree": 0}, "on_each_pair's_order": {"agree": 3, "disagree": 0}}, "PBE0-D3(BJ) against ωB97M-V": {"on_each_member's_sign": {"agree": 3, "disagree": 0}, "on_each_pair's_order": {"agree": 3, "disagree": 0}, "mean_difference": -0.233, "mean_absolute_difference_as_percent_of_the_mean_size": 2.5, "mean_absolute_difference_in_changes_between_members_as_percent_of_their_mean_size": 7.2}, "r²SCAN-D4 against ωB97M-V": {"on_each_member's_sign": {"agree": 3, "disagree": 0}, "on_each_pair's_order": {"agree": 3, "disagree": 0}, "mean_difference": -0.34, "mean_absolute_difference_as_percent_of_the_mean_size": 3.6, "mean_absolute_difference_in_changes_between_members_as_percent_of_their_mean_size": 15.9}, "B2GP-PLYP-D3(BJ) against ωB97M-V": {"on_each_member's_sign": {"agree": 3, "disagree": 0}, "on_each_pair's_order": {"agree": 3, "disagree": 0}, "mean_difference": -0.0767, "mean_absolute_difference_as_percent_of_the_mean_size": 0.8, "mean_absolute_difference_in_changes_between_members_as_percent_of_their_mean_size": 6.8}}}, {"quantity": "the adiabatic electron affinity, in eV", "methods_and_checks": ["Single points in PySCF, in a triple-zeta basis with diffuse functions (quadruple zeta for CCSD(T)), on ωB97X-D3(BJ) structures, with a shared spin–orbit shift and, unless the value is vertical, zero-point energy. A member may never have been made. Each ion has the lowest form that any start reached. Other isomers weren't searched for, and may lie lower. The check that follows covers only the members that are marked as within it. On 36 measured adiabatic electron affinities of transition metals' compounds (mostly oxides and carbonyls, with only two halides), ωB97M-V is off by a mean of 0.20 eV (9.8%), which passes the limit of 12% that was set beforehand, as do its trends."], "members": [{"member": "HfCp2Br2", "ωB97M-V": 0.83, "PBE0-D3(BJ)": 0.83, "r²SCAN-D4": 0.86, "B2GP-PLYP-D3(BJ)": 0.72}, {"member": "HfCpBr3", "ωB97M-V": 0.99, "PBE0-D3(BJ)": 0.95, "r²SCAN-D4": 0.94, "B2GP-PLYP-D3(BJ)": 0.84}, {"member": "HfBr4", "ωB97M-V": 1.38, "PBE0-D3(BJ)": 1.29, "r²SCAN-D4": 1.28, "B2GP-PLYP-D3(BJ)": 1.2, "CCSD(T)": 1.3}], "agreement": {"margin": 0.05, "all methods": {"on_each_member's_sign": {"agree": 3, "disagree": 0}, "on_each_pair's_order": {"agree": 3, "disagree": 0}}, "PBE0-D3(BJ) against ωB97M-V": {"on_each_member's_sign": {"agree": 3, "disagree": 0}, "on_each_pair's_order": {"agree": 3, "disagree": 0}, "mean_difference": -0.0433, "mean_absolute_difference_as_percent_of_the_mean_size": 4.1, "mean_absolute_difference_in_changes_between_members_as_percent_of_their_mean_size": 16.4}, "r²SCAN-D4 against ωB97M-V": {"on_each_member's_sign": {"agree": 3, "disagree": 0}, "on_each_pair's_order": {"agree": 3, "disagree": 0}, "mean_difference": -0.04, "mean_absolute_difference_as_percent_of_the_mean_size": 5.6, "mean_absolute_difference_in_changes_between_members_as_percent_of_their_mean_size": 23.6}, "B2GP-PLYP-D3(BJ) against ωB97M-V": {"on_each_member's_sign": {"agree": 3, "disagree": 0}, "on_each_pair's_order": {"agree": 3, "disagree": 0}, "mean_difference": -0.147, "mean_absolute_difference_as_percent_of_the_mean_size": 13.7, "mean_absolute_difference_in_changes_between_members_as_percent_of_their_mean_size": 12.7}}}, {"quantity": "the peak of the total cross section for ionisation by electrons, in Å²", "methods_and_checks": ["The binary-encounter-Bethe (BEB) model, on PySCF's Hartree–Fock orbitals with its threshold moved to DFT's ionisation energy, or on G₀W₀'s levels from ωB97X-D3(BJ). Both have core potentials beyond Ne. On 1 measured peak cross section of a transition metal's compound, BEB on Hartree–Fock's levels is off by 0.30 Å² (2.0%), but that is too few to judge."], "members": [{"member": "HfCp2Br2", "BEB on Hartree–Fock's levels": 32.5, "BEB on G₀W₀'s levels": 37.3}, {"member": "HfCpBr3", "BEB on Hartree–Fock's levels": 25.2, "BEB on G₀W₀'s levels": 28.6}, {"member": "HfBr4", "BEB on Hartree–Fock's levels": 18.7, "BEB on G₀W₀'s levels": 20.7}], "agreement": {"BEB on G₀W₀'s levels against BEB on Hartree–Fock's levels": {"on_each_member's_sign": {"agree": 3, "disagree": 0}, "on_each_pair's_order": {"agree": 3, "disagree": 0}, "mean_difference": 3.4, "mean_absolute_difference_as_percent_of_the_mean_size": 13.4, "mean_absolute_difference_in_changes_between_members_as_percent_of_their_mean_size": 20.3}}}, {"quantity": "the mean static electronic polarisability, in Å³", "methods_and_checks": ["ωB97M-V without its VV10 term, in PySCF, with all electrons in x2c-TZVPPall and diffuse functions. The polarisability is the electronic part alone, from the dipole in small static fields. The check that follows covers only the members that are marked as within it. On 16 measured polarisabilities (of hydrides, halides, three metallocenes and OsO4), ωB97M-V is off by a mean of 0.31 Å³ (3.6%), which passes the limit of 6% that was set beforehand, as do its trends."], "members": [{"member": "HfCp2Br2", "ωB97M-V": 26.6}, {"member": "HfCpBr3", "ωB97M-V": 22.6}, {"member": "HfBr4", "ωB97M-V": 18.5}]}]}